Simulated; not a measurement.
{"formula": "Ba2CuPO", "space_group": "P2_1/m", "property": "elastic stiffness", "method": {"name": "r²SCAN, from the stresses under strains of about 1% with the atoms relaxed, at 0 K", "program": "dft", "known_error": "In our tests of r²SCAN on semiconductors and insulators without moments, the bulk modulus was typically 6% from the measured one (167 crystals), and the shear modulus 4%, mostly too high (57)."}, "notes": ["The constants are the independent ones, in Voigt's notation, with x along a and y in the plane of a and b.", "The first three moduli are a polycrystal's, as Hill's means of Reuss's and Voigt's bounds, and they give the sound speeds and the Debye temperature. The hydrostatic bulk modulus is a single crystal's, in the limit of zero pressure. The minimum conductivity is Cahill's estimate of what vibrations alone would carry in the same solid fully disordered, at high temperature, and isn't the crystal's.", "An elastically stable crystal can still have unstable vibrations.", "The remaining notes are on the crystal's structure and ground state.", "r²SCAN binds monovalent Cu in oxides too weakly against divalent Cu and the metal, by about 0.1 eV for each Cu atom in our test against measurement. So it makes Cu₂O unstable against CuO and Cu, though the real one is stable.", "r²SCAN puts Cu's and Ag's filled d levels too high, so such a compound's gap is typically 0.6 to 1.1 eV too narrow, and can close."], "values": {"bulk_modulus_GPa": 54.7, "shear_modulus_GPa": 28.5, "young_modulus_GPa": 72.8, "poisson_ratio": 0.28, "elastically_stable": true, "elastic_constants_GPa": {"C11": 72.0, "C12": 31.8, "C13": 37.7, "C22": 132, "C23": 34.8, "C33": 91.2, "C44": 32.4, "C55": 26.5, "C66": 25.2, "C15": -3.7, "C25": 0.3, "C35": 5.4, "C46": -0.3}, "density_g_per_cm3": 5.4, "hydrostatic_bulk_modulus_GPa": 53.3, "bulk_modulus_bounds_GPa": [53.3, 56.0], "shear_modulus_bounds_GPa": [27.3, 29.6], "universal_anisotropy_index": 0.46, "bulk_over_shear_modulus": 1.92, "young_moduli_along_x_y_z_GPa": [52.6, 114, 66.8], "linear_compressibilities_along_x_y_z_per_TPa": [9.22, 3.84, 5.68], "longitudinal_sound_speed_km_per_s": 4.14, "transverse_sound_speed_km_per_s": 2.3, "mean_sound_speed_km_per_s": 2.56, "debye_temperature_K": 265, "minimum_lattice_thermal_conductivity_W_per_m_K": 0.59}, "structure": {"cell": {"a": 6.925, "b": 4.108, "c": 8.755, "beta": 108}, "sites": [["Ba", "2e", 0.2034, 0.25, 0.3872], ["Ba", "2e", 0.2236, 0.25, 0.9672], ["Cu", "2e", 0.5178, 0.25, 0.7474], ["P", "2e", 0.6479, 0.25, 0.2955], ["O", "2e", 0.8316, 0.25, 0.8336]], "relaxed_in": "r²SCAN", "starting_structure": "a calculated one from the Alexandria database"}, "ground_state": {"method": "r²SCAN", "program": "dft", "energy_above_hull_meV_per_atom": 60, "magnetic_order": "none"}, "run_times": {"this_property": ["r²SCAN relaxation in a fixed cell for the elastic constants, 9 runs (10 atoms, 200 k-points): from 9 s (3 steps) to 26 s (4 steps) on 16 vCPUs (AMD EPYC), summing to 2.8 min."]}}